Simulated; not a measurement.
{"formula": "Sc2FeCo2", "space_group": "Immm", "property": "plasma frequency and Fermi velocity", "method": {"name": "r²SCAN", "program": "The DFT code and BoltzTraP2 26.3.1", "known_error": "In our tests on 28 metals, its plasma frequencies missed the measured ones by 13% in the median and were mostly too high, most of all in the magnets Fe and FeSn, at 1.7 and 2.6 times the measured."}, "notes": ["BoltzTraP2 interpolated the bands from 1558 irreducible k-points. The sums over the Fermi surface are at 300 K, without spin–orbit coupling. The plasma frequency is Drude's, unscreened. All electrons are taken to have one mean free path λ, which isn't calculated. Correlations that make electrons heavier are left out.", "These are the figures of the magnetic order that is given, and can change much with that order.", "The remaining notes are on the crystal's structure and ground state.", "r²SCAN puts the magnetic metals Cr, Fe and Co too low in energy beside many of their compounds, so one that has been made can seem unstable, most of all where that element is among its competing phases.", "r²SCAN can give a metal moments that are too large, or that the real one lacks, and can choose the wrong order."], "structure": {"cell": {"a": 3.876, "b": 5.043, "c": 7.916}, "sites": [["Sc", "4i", 0, 0, 0.2959], ["Fe", "2b", 0, 0.5, 0.5], ["Co", "4g", 0, 0.2726, 0]], "relaxed_in": "r²SCAN", "starting_structure": "a calculated one from the Alexandria database"}, "values": {"plasma_frequency_eV": 3.06, "rms_fermi_velocity_1e5_m_per_s": 2.98, "resistivity_times_mean_free_path_1e-16_ohm_m2": 17.0, "lowest_plasma_frequency_eV": 2.05, "highest_plasma_frequency_eV": 3.78, "resistivity_times_mean_free_path_along_best_axis_1e-16_ohm_m2": 11.4, "resistivity_times_mean_free_path_along_worst_axis_1e-16_ohm_m2": 32.6}, "ground_state": {"method": "r²SCAN", "program": "dft", "energy_above_hull_meV_per_atom": 94, "magnetic_order": "antiferromagnetic"}, "notes_on_the_results": {"notes": ["The plasma frequency is 3.78 eV along a, 3.09 along b and 2.05 along c, with a root mean square of 3.06. On their own k-mesh, these sums have 0.62 states per eV and atom at the Fermi level.", "The resistivity times λ is 11.4 × 10⁻¹⁶ Ω m² along a, 17.1 along b and 32.6 along c, with a harmonic mean of 17.0."]}, "run_times": {"this_property": ["r²SCAN single point with band energies, 10 runs (10 atoms, 600 k-points, spin-polarised): from 19 s (bands at 96 k-points) to 37 s (bands at 320 k-points) on 16 vCPUs (AMD EPYC), summing to 4.6 min.", "BoltzTraP2, band interpolation and Boltzmann transport, 4 runs (10 atoms, 16 bands): from 5 s (96 irreducible k-points) to 19 s (1,558 irreducible k-points) on 4 vCPUs (AMD EPYC), summing to 37 s.", "Together these used 76 vCPU-minutes."]}}